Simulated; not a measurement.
{"title": "Diffusion of Sb through TiSi₂, by Si vacancies", "series": ["Guests in TiSi₂, on the Si site", "Sb in silicides, on a non-metal's site"], "method": "Plane-wave PAW DFT in our DFT code, in a neutral periodic cell of the ideal crystal, of fixed size, at 0 K, with no zero-point energy or spin–orbit coupling. The learned potential PET-OMat-S 1.0 proposed starting structures, and gives none of the values. r²SCAN relaxed them with quicker settings: a 2×2×2 k-mesh, a smearing of 0.2 eV, coarser grids, larger cores for a host's late metals, and plane waves that fade out around 390 eV. r²SCAN's energies are single points at those structures, on a 6×6×5 mesh (interpolated from a coarser one) with that cutoff at 390 eV and a search for lower electronic and magnetic states, and are extrapolated from a smearing of 0.1 eV to none. PBEsol, RPBE and optB86b-vdW gave single points on the coarse mesh, with spin only where r²SCAN has moments and with those structures stretched to each one's own lattice, and take r²SCAN's correction for the mesh.", "search": "The potential found 25 forms and tried 74 paths between them. r²SCAN then made 17 relaxations, screened the saddles that could matter by single points, and made 15 climbing-image elastic bands, from bent starts. No saddle's vibrations were calculated. The search allows one vacancy, within 5.5 Å of the guest, and at most one host atom on a wrong site, so it leaves out clusters of vacancies. This is diffusion through the perfect lattice, while in a real film grain boundaries are often much faster.", "definitions": "The migration barrier is the highest saddle of the lowest path found on which the guest can travel without end, over the defect's lowest form. The pair has to travel as a whole, so the vacancy must also get round the guest, or leave it and come back. A binding energy is positive where the two attract. The activation energies are the highest saddle over the lone guest on its site, with and without the cost of making the vacancy, and hold at low temperature while few guests are paired. But where a vacancy costs less than the binding energy, most guests on these sites are paired in equilibrium, so the one with equilibrium vacancies counts from the pair, and equals the migration barrier. Clusters aren't allowed for. A guest that prefers another sort of site has to pay that difference too. A removed host atom goes to a reservoir at either of two limits. Each is where the host meets that pure element (hexagonal close-packed Ti; diamond-cubic Si) or, if that comes first, where the other element's vacancies cost nothing. Each method has its own limits, which are named as in r²SCAN. These are outer bounds, which ignore antisites, the host's other compounds and any that the guest would form. A relaxation volume is by how much the defect would swell the crystal at a fixed shape (which the bulk modulus also assumes), and directions are on the conventional cell's three axes.", "known_errors": "Against measurements, the main method's activation energies with equilibrium vacancies, taken at a pure element's chemical potential or midway between the two and not at these records' narrower limits, were 51% off on average (2.25 eV, and at worst 101% too high, for Mo in MoSi₂) for 10 cases in TiC, ZrC, NbC, NiAl, MoSi₂, TiSi₂, CoSi₂ and TiN, and 9 were too high. That misses our mark for the values. The other functionals erred alike. The cell's size and the search's limits explain a part. The rest, which wasn't tested, is probably that real samples are off stoichiometry, and diffuse by clusters of defects or along boundaries. So diffusion in a real film may be many decades faster. The barrier wasn't checked apart from the other terms. In tests, a final mesh 1.6 times as dense moved 9 barriers by 0.01 eV on average (0.4% of their size, and 0.03 eV at most), and 21 vacancies' formation energies by 0.03 eV on average (1.4% of their size, and 0.13 eV at most). Cells of twice the size moved 14 barriers by 0.09 eV on average (3.0% of their size, and 0.39 eV at most), and 12 vacancies' formation energies by 0.07 eV on average (2.3% of their size, and 0.29 eV at most). VASP in our DFT code's place moved 7 barriers by 0.01 eV on average (0.3% of their size, and 0.02 eV at most), and 4 vacancies' formation energies by 0.01 eV on average (0.3% of their size, and 0.02 eV at most). The search can miss a lower path or form. Of 53 routes that a test searched again, twice as hard and with other potentials, 4 ended with a saddle or a resting form over 0.1 eV lower, and 2 with one that much higher, by up to 23% of the barrier. Binding energies are less sure in proportion. The denser mesh moved 7 of them by 0.03 eV on average (9% of their size, and 0.06 eV at most), and the larger cells moved 10 by 0.04 eV (10%, and 0.14 eV at most).", "host": {"name": "TiSi₂", "structure": "the C54 phase", "space_group": "Fddd (70)", "r²SCAN lattice constants, Å": [4.779, 8.227, 8.523], "r²SCAN bulk modulus, GPa": 151, "supercell": "96 sites, at least 11.85 Å from their images", "formation energy, eV per atom": {"r²SCAN": -0.53, "PBEsol": -0.67, "RPBE": -0.52, "optB86b-vdW": -0.55}, "r²SCAN mean Bader charges, e": {"Ti": 1.25, "Si": -0.62}, "r²SCAN chemical potentials, in eV from the pure elements'": {"Ti-rich": {"Ti": 0.0, "Si": -0.79}, "Si-rich": {"Ti": -1.59, "Si": 0.0}}}, "values": {"migration barrier, eV": {"r²SCAN": 0.94, "PBEsol": 1.05, "RPBE": 0.94, "optB86b-vdW": 0.9}, "vacancy's formation energy, eV": {"against pure Si": {"r²SCAN": 2.46, "PBEsol": 2.91, "RPBE": 2.34, "optB86b-vdW": 2.54}, "Ti-rich": {"r²SCAN": 1.67, "PBEsol": 1.91, "RPBE": 1.56, "optB86b-vdW": 1.72}, "Si-rich": {"r²SCAN": 2.46, "PBEsol": 2.91, "RPBE": 2.34, "optB86b-vdW": 2.54}}, "activation energy with equilibrium vacancies, eV": {"Ti-rich": {"r²SCAN": 2.1, "PBEsol": 2.44, "RPBE": 2.01, "optB86b-vdW": 2.11}, "Si-rich": {"r²SCAN": 2.89, "PBEsol": 3.45, "RPBE": 2.78, "optB86b-vdW": 2.94}}, "binding energy of the lowest pair, eV": {"r²SCAN": 0.51, "PBEsol": 0.51, "RPBE": 0.5, "optB86b-vdW": 0.5}, "activation energy at a fixed concentration of vacancies, eV": {"r²SCAN": 0.43, "PBEsol": 0.54, "RPBE": 0.45, "optB86b-vdW": 0.39}, "r²SCAN binding energy of a pair 5.48 Å apart, partly with the quicker settings, eV": 0.02, "the path's highest hop that moves the guest": {"in which": "the guest moves 2.44 Å", "its top over the lowest pair, eV": {"r²SCAN": 0.74, "PBEsol": 0.84, "RPBE": 0.77, "optB86b-vdW": 0.71}}, "directions": "That barrier is for travel within the (0 0 1) plane or any equivalent. A vacancy that goes further than 5.5 Å from the guest wasn't tried, and might open more directions at that barrier.", "migration barrier in all three dimensions (an upper bound), eV": {"r²SCAN": 1.03, "PBEsol": 1.12, "RPBE": 1.02, "optB86b-vdW": 0.98}, "agreement": "r²SCAN, PBEsol, RPBE and optB86b-vdW put the migration barrier from 0.90 to 1.05 eV, a spread of 16% of r²SCAN's value."}, "rates": {"about": "Each is log₁₀ of a rate in s⁻¹, as ν exp(−E/kT) with that functional's energy. ν is 3.3 THz, the frequency in a sine-shaped well of the limiting hop's r²SCAN height, length and mass. That leaves out the entropy and the number of equivalent hops, which can add two or more decades, and an error of 0.1 eV is 0.75 decades at 400 °C.", "one pair's passages over the highest saddle": {"100 °C": {"r²SCAN": -0.1, "PBEsol": -1.6, "RPBE": -0.2, "optB86b-vdW": 0.4}, "400 °C": {"r²SCAN": 5.5, "PBEsol": 4.7, "RPBE": 5.4, "optB86b-vdW": 5.8}, "800 °C": {"r²SCAN": 8.1, "PBEsol": 7.6, "RPBE": 8.1, "optB86b-vdW": 8.3}}}, "the lowest form, in r²SCAN": {"form": "The guest is on a site of Si, 0.21 Å from its centre. Empty site: Si (2.3 Å from the guest).", "guest's nearest atoms' distances, Å": {"Ti": [2.61, 2.7, 2.7, 2.86, 2.87], "Si": [2.75, 2.77, 2.8, 2.99, 3.08, 3.08, 3.26, 3.37]}, "guest's Bader charge, e": -0.58, "guest's Bader volume, Å³": 22.5, "guest's moment, μB": 0.0, "relaxation volume, Å³": 8.6, "atoms around the guest (x y z from it, Å)": "Ti -1.40 -0.84 -2.04; Ti 2.34 1.33 0.20; Ti 1.10 -0.79 2.34; Si -0.09 2.74 0.17; Si -1.35 0.58 2.34; Si 2.34 -1.52 0.16; Ti -2.53 1.31 0.17; Ti -0.12 -2.87 0.16; Si -2.56 -1.53 0.15; Si -1.28 1.99 -1.97; Si 1.08 -2.10 -1.98; Si 1.09 2.02 2.32; Si -1.31 -2.11 2.29"}, "the highest saddle, in r²SCAN": {"on a hop in which": "an atom of Si moves 2.66 Å", "that atom's nearest atoms' distances, Å": {"Si": [2.3, 2.38], "Ti": [2.47, 2.5, 2.52, 2.75]}, "guest's nearest atoms' distances, Å": {"Ti": [2.62, 2.62, 2.72, 2.76, 2.83], "Si": [2.67, 2.68, 2.84, 2.85, 2.91, 3.2, 3.21, 3.22, 3.23]}, "guest's Bader charge, e": -0.58, "guest's Bader volume, Å³": 20.2, "guest's moment, μB": 0.0, "relaxation volume, Å³": 13.0, "atoms around the guest (x y z from it, Å)": "Ti -1.21 -0.75 -2.20; Ti 1.25 -0.76 2.18; Si -1.29 0.66 2.24; Si 1.29 0.64 -2.26; Ti 2.40 1.28 -0.03; Ti -2.39 1.37 0.00; Ti 0.01 -2.83 -0.01; Si 0.12 2.84 0.02; Si -2.43 -1.50 -0.03; Si 2.47 -1.53 0.01; Si -1.19 -2.07 2.13; Si -1.16 2.08 -2.14; Si 1.24 2.08 2.12; Si 1.21 -2.09 -2.14"}, "path": {"about": "Energies here are r²SCAN's with the quicker settings, over form A, which is the lowest with the final ones. These hops can be repeated without end, and each round advances the guest by 2.39 Å along [1 0 0] on average.", "forms": {"A": {"energy, eV": 0.0, "form": "The guest is on a site of Si, 0.21 Å from its centre. Empty site: Si (2.3 Å from the guest)."}, "B": {"energy, eV": 0.14, "form": "The guest is on a site of Si, 0.3 Å from its centre. Empty site: Si (2.4 Å from the guest)."}, "C": {"energy, eV": 0.46, "form": "The guest is on a site of Si, 0.03 Å from its centre. Empty site: Si (4.7 Å from the guest)."}, "D": {"energy, eV": 0.49, "form": "The guest is on a site of Si, 0.01 Å from its centre. Empty site: Si (5.5 Å from the guest)."}, "E": {"energy, eV": 0.46, "form": "The guest is on a site of Si, 0.01 Å from its centre. Empty site: Si (4.8 Å from the guest)."}, "F": {"energy, eV": 0.14, "form": "The guest is on a site of Si, 0.18 Å from its centre. Empty site: Si (2.6 Å from the guest)."}}, "hops": [{"from": "B", "to": "C", "in which": "an atom of Si moves 2.53 Å", "top, eV": 0.6}, {"from": "C", "to": "D", "in which": "an atom of Si moves 2.66 Å", "top, eV": 0.91}, {"from": "D", "to": "E", "in which": "an atom of Si moves 2.56 Å", "top, eV": 0.75}, {"from": "E", "to": "F", "in which": "an atom of Si moves 2.55 Å", "top, eV": 0.59}, {"from": "F", "to": "F", "in which": "the guest moves 2.44 Å", "top, eV": 0.72}, {"from": "F", "to": "E", "in which": "an atom of Si moves 2.55 Å", "top, eV": 0.59}, {"from": "E", "to": "D", "in which": "an atom of Si moves 2.56 Å", "top, eV": 0.75}, {"from": "D", "to": "C", "in which": "an atom of Si moves 2.66 Å", "top, eV": 0.91}, {"from": "C", "to": "B", "in which": "an atom of Si moves 2.53 Å", "top, eV": 0.6}]}, "run_times": ["r²SCAN relaxation of the perfect supercell, in our DFT code (96 atoms): 31 s on 16 vCPUs (AMD EPYC).", "r²SCAN single points at the full cutoff, on the fine mesh with a search for lower electronic states, and on the coarse mesh, in our DFT code, 2 runs (95 to 96 atoms): 373 to 463 s each on 16 vCPUs (AMD EPYC).", "single points in PBEsol, RPBE, optB86b-vdW, in our DFT code, 2 runs (95 to 96 atoms): 45 to 50 s each on 8 vCPUs (AMD EPYC).", "relaxations of a reference crystal or molecule in each functional, in our DFT code, 8 runs (2 to 8 atoms): 5 to 85 s each on 8 vCPUs (AMD EPYC).", "a search for forms and paths with the learned potential PET-OMat-S 1.0, which only proposes structures (95 atoms): 412 s on 8 vCPUs (AMD EPYC).", "a stretch of the search for the lowest path, which is many r²SCAN relaxations and elastic bands, in our DFT code (95 atoms): 158 s on one H100.", "r²SCAN single points at the full cutoff, on the fine mesh with a search for lower electronic states, and on the coarse mesh, in our DFT code, 8 runs (95 to 96 atoms): 22 to 34 s each on one H100.", "single points in PBEsol, RPBE, optB86b-vdW, in our DFT code, 2 runs (95 to 96 atoms): 15 to 46 s each on one H100.", "a search for single sites' forms with the learned potential PET-OMat-S 1.0, which only proposes structures, 2 runs (95 to 96 atoms): 58 to 204 s each on 4 vCPUs (AMD EPYC, Intel Xeon).", "r²SCAN relaxations of one site, in our DFT code, 2 runs (95 to 96 atoms): 32 to 213 s each on 8 vCPUs (AMD EPYC)."]}